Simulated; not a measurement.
{"formula": "CrAmI6", "space_group": "C2/m", "property": "magnetic ground state among collinear orders", "method": {"name": "r²SCAN+U+rVV10 (U = 1 eV on Cr)", "program": "dft", "known_error": "On oxides and halides with a U in our tests, it told rightly whether a magnet has a net moment or is an antiferromagnet in 158 of 184, missed measured ordered moments by 0.3 μB on average, and gave an order to 10 of 11 that really have none."}, "notes": ["The moments are spins alone, and a site's is that within a sphere whose radius is about 0.4 of its atom's shortest bond.", "A label such as I1 counts that element's sites, in the structure's order.", "The values with spin–orbit coupling rest on a further run, with no atom moved and the spins started along c. All the others leave it out.", "The polarisation is averaged over about 0.1 eV.", "Nearly all the compounds of Am from which the hull is built are copies of like elements' compounds, so a missing competing phase is likelier than usual.", "A partly filled 5f shell has several states in r²SCAN, and a calculation can end in one that is up to 0.1 eV per atom above the lowest, with another gap and another ranking of the magnetic orders. In our tests against measurement, r²SCAN bound trivalent americium too weakly, by about 0.8 eV for each Am atom, and tetravalent by 0.4. So it can make americium divalent where it really isn't.", "The moments on americium are the spins alone, without the orbital moment. In trivalent americium, the usual kind, the orbital moment cancels the spin, so americium may really have no moment."], "caution": "Some of these results are doubtful; see the notes after them.", "structure": {"cell": {"a": 7.129, "b": 12.484, "c": 7.287, "beta": 89.79}, "sites": [["Cr", "2a", 0, 0, 0], ["Am", "2c", 0, 0, 0.5], ["I", "4i", 0.3198, 0, 0.782], ["I", "8j", 0.156, 0.1599, 0.2179]], "relaxed_in": "r²SCAN+U+rVV10 (U = 1 eV on Cr)", "starting_structure": "a guess, made by putting other elements into a known structure and scaling its cell"}, "values": {"magnetic_order": "ferromagnetic", "kind_of_order_is_decided_in_this_method": false, "net_moment_μB_per_formula_unit": 9.0, "magnetisation_T": 0.32, "site_moments_μB": {"Cr": 3.26, "Am": 6.06, "I1": -0.1, "I2": -0.1}, "spin_polarisation_at_fermi_level_percent": 100, "whole_band_gap_of_the_insulating_spin_eV": 2.67, "with_spin_orbit": {"sizes_of_spin_moments_μB": {"Cr": 3.28, "Am": 5.87}, "net_spin_moment_μB_per_formula_unit": 8.92}, "without_it_on_the_same_k_points": {"sizes_of_spin_moments_μB": {"Cr": 3.26, "Am": 6.06}, "net_spin_moment_μB_per_formula_unit": 9.0}, "list_of_orders": [{"order": "parallel spins", "energy_meV_per_magnetic_atom": 0}, {"order": "spins opposed in none of the Am–Cr pairs at 3.64 Å, all of the Cr–Cr pairs at 7.13 Å and half at 7.19 Å", "energy_meV_per_magnetic_atom": 3.3}, {"order": "spins opposed in none of the Am–Cr pairs at 3.64 Å, none of the Cr–Cr pairs at 7.13 Å and all at 7.19 Å", "energy_meV_per_magnetic_atom": 4.1}, {"order": "spins opposed in all of the Am–Cr pairs at 3.64 Å, all of the Cr–Cr pairs at 7.13 Å and half at 7.19 Å", "energy_meV_per_magnetic_atom": 14.9}, {"order": "Am opposed to Cr (spins opposed in all of the Am–Cr pairs at 3.64 Å, none of the Cr–Cr pairs at 7.13 Å and none at 7.19 Å)", "energy_meV_per_magnetic_atom": 15.8}]}, "ground_state": {"method": "r²SCAN+U+rVV10", "program": "dft", "energy_above_hull_meV_per_atom": 68}, "notes_on_the_results": {"notes": ["By their coarse meshes of k-points, the list's energies can be several meV off.", "The magnetic order is undecided, since the lowest states are too close to rank with confidence. One of them has opposed spins and no net moment, and the values are for another.", "This is the lowest state found from 14 collinear starts. The list's distances and energies, per Cr or Am atom, are from rougher runs with fewer k-points, on the structure relaxed from parallel spins. With the two compared states relaxed and with the full k-points, the best other state lies 3.1 meV per Cr or Am atom higher. The gap depends on the order: in r²SCAN+U+rVV10 and on the same k-points, another state, with opposed spins and no net moment, has a gap of 0.23 eV. The list leaves out further states, from +8.6 up.", "The electrons with a U may settle in several states, and this is the lowest that a search found in this cell.", "It is a half-metal, with its gap in the minority spin. r²SCAN puts the filled 5f levels of americium too high and the empty ones too low, which can close a gap, and then makes its magnetic order and spin polarisation unreliable.", "The crystal comes out as a metal with its U, which suits insulators: a U favours moments, and an order of charges or orbitals that would open a gap can be missed.", "Spin–orbit coupling takes the ground state's density of states at the Fermi level from 0.11 to 0.32 per eV per atom."]}}